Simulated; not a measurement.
{"formula": "Au4Sn2Bi3", "space_group": "C2/m", "property": "optical response and colour of a metal", "method": {"name": "r²SCAN+rVV10", "program": "dft", "known_error": "In our tests on 21 metals, its reflectance near 633 nm missed the measured one by 4 percentage points in the median, but by 19 to 28 in copper, TiN and AuAl₂, and in an earlier test by 38 in VN."}, "notes": ["The spectrum is that of independent particles, without local fields or spin–orbit coupling. The free electrons' damping isn't calculated, but taken as 0.1 eV. The transitions between bands are smeared by 0.1 eV, and their lifetimes, which would smooth peaks and dips, are left out.", "A reflectance is a flat surface's at normal incidence, and the colour is that of its mirror reflection in daylight. They and ε are means over polarisations. The film is free-standing and has that mean ε, and the sunlight is AM1.5G. The sphere is far smaller than the wavelength, and a value for a range is a mean over photon energy.", "r²SCAN+rVV10 puts the filled d bands of Au too high, so any transitions from them begin too low, in a true metal by some tenths of an eV.", "The lowest plasmon is taken as the first energy at which ε₁ rises through zero with an ε₂ under 2, or under 5 if that zero is sharp. The strongest peak of energy loss can lie far higher. Over 8 eV ε₁ often grazes zero, so the plasmon can be many eV wide, and another zero could have counted. Its energy hasn't been tested against measurement."], "values": {"unscreened_plasma_energy_of_free_electrons_eV": 6.99, "least_unscreened_plasma_energy_over_polarisations_eV": 6.82, "polarisation_of_plasmon_and_onset": "none, as they are those of the mean ε", "lowest_plasmon_eV": 10.16, "interband_onset_eV": null, "reflectance_percent": {"450 nm": 81, "550 nm": 79, "633 nm": 81, "650 nm": 81}, "permittivity_at_633_nm": {"ε1": -28, "ε2": 22}, "interband_ε2": {"0.5 eV": 167, "0.75 eV": 91, "1 eV": 55, "1.25 eV": 40, "1.5 eV": 32, "2 eV": 20, "3 eV": 7.2, "5 eV": 3.3}, "plasmonic_quality_−ε1/ε2_at_633_nm": 1.3, "colour_CIELAB": {"L*": 92, "a*": 1, "b*": -1, "C*": 1}, "sunlight_absorbed_by_an_opaque_piece_percent": 17, "daylight_through_a_10_nm_film_percent": 16, "width_of_hyperbolic_range_eV": 0.0, "absorption_of_a_small_sphere_in_water_um2_per_um3": {"400 to 700 nm": 7.7, "700 to 1350 nm": 1.8}, "mean_interband_ε2_from_800_to_2500_nm": 69}, "structure": {"cell": {"a": 13.09, "b": 4.217, "c": 8.85, "beta": 114.68}, "sites": [["Au", "4i", 0.0225, 0, 0.6734], ["Au", "4i", 0.3256, 0, 0.873], ["Sn", "4i", 0.3283, 0, 0.1885], ["Bi", "2a", 0, 0, 0], ["Bi", "4i", 0.3605, 0, 0.5744]], "relaxed_in": "r²SCAN+rVV10", "starting_structure": "a calculated one from the Alexandria database"}, "ground_state": {"method": "r²SCAN+rVV10", "program": "dft", "energy_above_hull_meV_per_atom": 46, "magnetic_order": "none"}, "notes_on_the_results": {"notes": ["The free electrons' plasma energy is 6.99 eV (7.1 at 8° from c, 7.0 along b and 6.8 nearly perpendicular to the bc plane). With the transitions between bands, the lowest plasmon lies at 10.16 eV, where the mean ε₁ rises through zero and ε₂, with the free electrons' part, is 1.2.", "The mean ε₂ of the transitions between bands is already over 1 at 0.3 eV, the lowest energy that is looked at, so no onset is given. A clear window, in which it stays under 1 just above the plasmon, is looked for only where the plasmon lies under 5 eV.", "At 633 nm, depending on the polarisation, the reflectance runs from 78 to 84%, a contrast of 6 points.", "The absorption of a small sphere of it in water has no strong, clear peak between 0.5 and 5 eV, but rises to 162 μm² per μm³ by 5 eV. The sphere's plasmon needs ε₁ near −3.5 and a small ε₂."]}, "run_times": {"this_property": ["r²SCAN+rVV10 single point with independent-particle optics (9 atoms, 288 k-points, 140 bands, k·p interpolation between the k-points): 51 s on 16 vCPUs (AMD EPYC)."]}}